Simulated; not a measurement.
{"formula": "TlTaSe3", "space_group": "Pnma", "property": "refractive index and optical absorption", "method": {"name": "r²SCAN+rVV10 by independent particles, moved to HSE06's gap, without excitons, local fields, phonons or spin–orbit coupling", "program": "dft", "known_error": "In our tests on 54 crystals with direct gaps over 1.2 eV, it missed the refractive index measured below the gap by 3% on average, while Abbe numbers were about a quarter too high, and absorption near the edge was often only half the measured."}, "notes": ["If p, d or f levels of Tl form a band edge, spin–orbit coupling mixes them, which can brighten a weak or forbidden transition, though not one that parity forbids, and can shrink the spread between polarisations.", "Coordinates of k are in the reciprocal axes of the conventional cell."], "caution": "Some of these results are doubtful; see the notes after them.", "structure": {"cell": {"a": 9.546, "b": 3.633, "c": 14.813}, "sites": [["Tl", "4c", -0.0225, 0.25, 0.1714], ["Ta", "4c", 0.1627, 0.25, 0.5714], ["Se", "4c", 0.027, 0.25, 0.3996], ["Se", "4c", 0.1825, 0.25, -0.0009], ["Se", "4c", 0.257, 0.25, 0.7197]], "relaxed_in": "r²SCAN+rVV10", "starting_structure": "a calculated one from the Materials Project"}, "values": {"refractive_index_at_long_wavelengths": 3.74, "electronic_permittivity": 14.0, "refractive_index_at_589_nm": 3.53, "refractive_index_at_589_nm_by_polarisation": {"along a": 3.64, "along b": 2.84, "along c": 4.03}, "birefringence_at_long_wavelengths": 0.957, "birefringence_at_589_nm": 1.183, "abbe_number": null, "onset_of_direct_absorption_at_1_per_μm_eV": 0.82, "onset_above_band_gap_eV": 0.19, "onset_of_direct_absorption_at_10_per_μm_eV": 1.05, "direct_absorption_at_589_nm_per_μm": 8.6, "efficiency_of_an_ideal_solar_cell_0.5_μm_thick_by_direct_absorption_percent": 18.1}, "ground_state": {"method": "r²SCAN+rVV10", "program": "dft", "energy_above_hull_meV_per_atom": 0, "magnetic_order": "none"}, "notes_on_the_results": {"notes": ["Every transition is moved up by 0.26 eV, which makes the least direct gap 0.65 eV, as in HSE06. That is also its band gap, to within 0.02 eV.", "The transition across r²SCAN+rVV10's least direct gap, at a point near k = (0.14, 0, 0.02), is weak: its Kane energy 2|p|²/m is 0.02 eV, as a mean over polarisations (0.00 along a, 0.00 along b and 0.06 along c). The first transition at that point whose mean Kane energy is 1 eV or more lies 0.47 eV higher.", "Some polarisation reaches 1 per μm at 0.79 eV, and at 0.87 eV all of them do, a spread of 0.08 eV. By axis, it is first reached at 0.80 eV along a, 0.87 eV along b and 0.79 eV along c.", "Up to 8 eV, the mean ε₂, smoothed by 0.1 eV, has peaks of 11 at 1.2 eV, 13 at 3.2 eV and 11 at 5.5 eV.", "Light of 589 nm lies above the direct gap, so the index there is the real part of a complex one, which we haven't tested and which can change fast with the wavelength. The mean index rises by 0.5895 from 656 to 486 nm, for an Abbe number of 4.3, which doesn't count, since the crystal absorbs at or near those wavelengths.", "Sunlight (AM1.5G) offers 61.3 mA/cm² above the band gap of 0.63 eV, of which a film 500 nm thick on a mirror, with no reflection at its front, absorbs 55.3. With only the radiative loss of a perfect absorber with that gap, a film's efficiency would be 18.1%.", "The onsets share the error of HSE06's gap. In our tests on 27 semiconductors to which it gave under 1 eV, HSE06 missed the measured gap by 0.2 eV on average.", "The remaining notes are on the crystal's structure and ground state.", "The ground state's band edges weren't searched for again with spin–orbit coupling, so its gap with that may be too wide.", "In r²SCAN+rVV10, a gap as narrow as this crystal's is often half the real one, or less."]}, "run_times": {"this_property": ["HSE06 single point with band energies (20 atoms, 32 k-points, bands at 5 k-points): 63 s on 32 vCPUs (AMD EPYC).", "HSE06 single point (20 atoms, 32 k-points): 3.7 min on 32 vCPUs (AMD EPYC).", "r²SCAN+rVV10 single point with independent-particle optics (20 atoms, 72 k-points, 261 bands, k·p interpolation between the k-points): 40 s on 16 vCPUs (AMD EPYC).", "r²SCAN+rVV10 single point with independent-particle optics (20 atoms, 72 k-points, 1 k-point for the optics, 46 empty bands): 29 s on 16 vCPUs (AMD EPYC).", "Together these used 2.8 vCPU-hours."]}}